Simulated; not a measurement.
{"series": "on bare α-Al₂O₃(0001): a precursor of Al dissociates at its bond to Me", "what_changes": "the rest of the precursor", "about": "These values are gathered from the members' own records, and the series may have further members that aren't given here. A pair of members is compared in the methods that have both. The methods disagree on it if two put it in opposite orders, each by more than any stated margin, and it's otherwise too close to tell if one is within that margin. Signs are counted likewise. A percentage is null where the mean size is within the margin. Agreement between methods doesn't show that they're right.", "quantities": [{"quantity": "the adsorption energy, in eV", "methods_and_checks": ["Plane-wave PAW DFT on slabs in VASP 6.6.1, with no zero-point terms. A learned potential proposed the structures, r²SCAN+rVV10 converged them, and any other method is a single point on those. This sort of step missed our check against measurements. Against 2 measured activation energies of water's and methanol's sticking on Si(001), with zero-point terms added, r²SCAN+rVV10 was off by 0.45 eV on average (123% of their mean size), and too low in each. On the same structures the error was 0.27 eV (74%) in HSE06-D3(BJ), 0.33 eV (92%) in rev-vdW-DF2, 0.15 eV (40%) in RPBE. An apparent activation energy of sticking is only a rough measure of the saddle's energy from the gas. No precursor was checked. These checks, and any counts of repeated searches, are from calculations in our DFT code, another code. On our DFT code's structures for 81 cases, VASP's barriers and energies differed from that code's by a mean 0.016 eV in r²SCAN+rVV10 (1.4% of their mean size), by 0.009 eV or less in HSE06-D3(BJ) and RPBE (under 1%), and by 0.031 eV in rev-vdW-DF2 (3%). In the 38 quickest of 64 cases that were repeated whole, r²SCAN+rVV10's values differed by a median 0.013 eV (1%). But three of those searches ended with another path or site, and had values up to fourfold, or 1.5 eV, apart. RPBE has no dispersion term, so can put a state that dispersion binds, as it does a large adsorbed molecule, far too high. The methods' agreement is therefore also counted without it."], "members": [{"member": "AlMe₂(OiPr) monomer", "r²SCAN+rVV10": -5.17, "HSE06-D3(BJ)": -5.17, "rev-vdW-DF2": -4.72, "RPBE": -2.96}, {"member": "AlMe₃ monomer", "note": "Its own record lists a doubt.", "r²SCAN+rVV10": -4.04, "HSE06-D3(BJ)": -4.0, "rev-vdW-DF2": -3.65, "RPBE": -2.27}], "agreement": {"margin": 0.03, "all methods but RPBE": {"on_each_member's_sign": {"agree": 2, "disagree": 0}, "on_each_pair's_order": {"agree": 1, "disagree": 0}}, "all methods": {"on_each_member's_sign": {"agree": 2, "disagree": 0}, "on_each_pair's_order": {"agree": 1, "disagree": 0}}, "HSE06-D3(BJ) against r²SCAN+rVV10": {"on_each_member's_sign": {"agree": 2, "disagree": 0}, "on_each_pair's_order": {"agree": 1, "disagree": 0}, "mean_difference": 0.02, "mean_absolute_difference_as_percent_of_the_mean_size": 0.4, "mean_absolute_difference_in_changes_between_members_as_percent_of_their_mean_size": 3.5}, "rev-vdW-DF2 against r²SCAN+rVV10": {"on_each_member's_sign": {"agree": 2, "disagree": 0}, "on_each_pair's_order": {"agree": 1, "disagree": 0}, "mean_difference": 0.42, "mean_absolute_difference_as_percent_of_the_mean_size": 9.1, "mean_absolute_difference_in_changes_between_members_as_percent_of_their_mean_size": 5.3}, "RPBE against r²SCAN+rVV10": {"on_each_member's_sign": {"agree": 2, "disagree": 0}, "on_each_pair's_order": {"agree": 1, "disagree": 0}, "mean_difference": 1.99, "mean_absolute_difference_as_percent_of_the_mean_size": 43.2, "mean_absolute_difference_in_changes_between_members_as_percent_of_their_mean_size": 38.9}}}, {"quantity": "the reaction energy, in eV", "methods_and_checks": ["Plane-wave PAW DFT on slabs in VASP 6.6.1, with no zero-point terms. A learned potential proposed the structures, r²SCAN+rVV10 converged them, and any other method is a single point on those. This sort of step missed our check against measurements. Against 2 measured activation energies of water's and methanol's sticking on Si(001), with zero-point terms added, r²SCAN+rVV10 was off by 0.45 eV on average (123% of their mean size), and too low in each. On the same structures the error was 0.27 eV (74%) in HSE06-D3(BJ), 0.33 eV (92%) in rev-vdW-DF2, 0.15 eV (40%) in RPBE. An apparent activation energy of sticking is only a rough measure of the saddle's energy from the gas. No precursor was checked. These checks, and any counts of repeated searches, are from calculations in our DFT code, another code. On our DFT code's structures for 81 cases, VASP's barriers and energies differed from that code's by a mean 0.016 eV in r²SCAN+rVV10 (1.4% of their mean size), by 0.009 eV or less in HSE06-D3(BJ) and RPBE (under 1%), and by 0.031 eV in rev-vdW-DF2 (3%). In the 38 quickest of 64 cases that were repeated whole, r²SCAN+rVV10's values differed by a median 0.013 eV (1%). But three of those searches ended with another path or site, and had values up to fourfold, or 1.5 eV, apart. RPBE has no dispersion term, so can put a state that dispersion binds, as it does a large adsorbed molecule, far too high. The methods' agreement is therefore also counted without it."], "members": [{"member": "AlMe₂(OiPr) monomer", "note": "In RPBE another of its products lies lower.", "r²SCAN+rVV10": -5.22, "HSE06-D3(BJ)": -5.23, "rev-vdW-DF2": -4.78, "RPBE": -3.06}, {"member": "AlMe₃ monomer", "note": "Its own record lists a doubt.", "r²SCAN+rVV10": -4.13, "HSE06-D3(BJ)": -4.13, "rev-vdW-DF2": -3.8, "RPBE": -2.53}], "agreement": {"margin": 0.03, "all methods but RPBE": {"on_each_member's_sign": {"agree": 2, "disagree": 0}, "on_each_pair's_order": {"agree": 1, "disagree": 0}}, "all methods": {"on_each_member's_sign": {"agree": 2, "disagree": 0}, "on_each_pair's_order": {"agree": 1, "disagree": 0}}, "HSE06-D3(BJ) against r²SCAN+rVV10": {"on_each_member's_sign": {"agree": 2, "disagree": 0}, "on_each_pair's_order": {"agree": 1, "disagree": 0}, "mean_difference": -0.005, "mean_absolute_difference_as_percent_of_the_mean_size": 0.1, "mean_absolute_difference_in_changes_between_members_as_percent_of_their_mean_size": 0.9}, "rev-vdW-DF2 against r²SCAN+rVV10": {"on_each_member's_sign": {"agree": 2, "disagree": 0}, "on_each_pair's_order": {"agree": 1, "disagree": 0}, "mean_difference": 0.385, "mean_absolute_difference_as_percent_of_the_mean_size": 8.2, "mean_absolute_difference_in_changes_between_members_as_percent_of_their_mean_size": 10.1}, "RPBE against r²SCAN+rVV10": {"on_each_member's_sign": {"agree": 2, "disagree": 0}, "on_each_pair's_order": {"agree": 1, "disagree": 0}, "mean_difference": 1.88, "mean_absolute_difference_as_percent_of_the_mean_size": 40.2, "mean_absolute_difference_in_changes_between_members_as_percent_of_their_mean_size": 51.4}}}]}